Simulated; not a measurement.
{"formula": "Tl2AgScCl6", "space_group": "I4/m", "property": "effective masses", "method": {"name": "r²SCAN+rVV10 without spin–orbit coupling or phonons, as the bare bands' conductivity masses, averaged over each edge's carriers at 300 K", "program": "The DFT code and BoltzTraP2 26.3.1", "known_error": "Without spin–orbit coupling, masses in compounds of Tl, Pb, Bi, Po or At can be far off, and in our tests on two lead chalcogenides were about four times the measured ones or more."}, "notes": ["A carrier's mass is the harmonic mean over directions.", "The distance to the next band is the least at one k-point, among the states within 0.1 eV of the edge.", "Spin–orbit coupling on its heavy atoms can change the masses markedly.", "Values are capped at 50 mₑ. A heavier mass is only rough, and the interpolation's noise can make it far too light.", "Coordinates of k are in the reciprocal axes of the conventional cell.", "The remaining notes are on the crystal's structure and ground state.", "r²SCAN+rVV10 puts Cu's and Ag's filled d levels too high, so such a compound's gap is typically 1 to 2 eV too narrow, and can close."], "values": {"electron_mass_mₑ": 2.7, "electron_masses_by_direction_mₑ": {"in the ab plane": 2.4, "along c": 3.6}, "electron_density_of_states_mass_mₑ": 4.9, "effective_density_of_conduction_states_at_300_K_per_cm3": 2.8e+20, "conduction_bottom_at": "zone-boundary point k = (0.5, 0.5, 0)", "distance_to_the_next_conduction_band_eV": 0.0, "hole_mass_mₑ": 2.2, "hole_masses_by_direction_mₑ": {"in the ab plane": 1.5, "along c": "over 50"}, "hole_density_of_states_mass_mₑ": 7.7, "effective_density_of_valence_states_at_300_K_per_cm3": 5.3e+20, "valence_top_at": "zone-boundary point k = (0.5, 0, 0.5)", "distance_to_the_next_valence_band_eV": 0.12}, "structure": {"cell": {"a": 7.045, "c": 10.518}, "sites": [["Tl", "4d", 0, 0.5, 0.25], ["Ag", "2a", 0, 0, 0], ["Sc", "2b", 0, 0, 0.5], ["Cl", "4e", 0, 0, 0.263], ["Cl", "8h", 0.1987, 0.3196, 0]], "relaxed_in": "r²SCAN+rVV10", "starting_structure": "a calculated one from the Open Quantum Materials Database"}, "ground_state": {"method": "r²SCAN+rVV10", "program": "dft", "energy_above_hull_meV_per_atom": 1, "magnetic_order": "none"}, "notes_on_the_results": {"notes": ["Holes, whose edge lies at the zone-boundary point k = (0.5, 0, 0.5): 1.46 mₑ in the ab plane and 81 along c, with a harmonic mean of 2.17. Their density-of-states mass, with all bands and valleys, is 7.68 mₑ. At the edge's own wavevector, the next band lies 0.22 eV lower. Among the states within 0.1 eV of the edge, that vertical distance falls to about 0.12 eV."]}, "run_times": {"this_property": ["r²SCAN+rVV10 single point with band energies (10 atoms, 4×4×4 k-mesh, bands at 34 k-points): 12 s on 4 vCPUs (Intel Xeon).", "r²SCAN+rVV10 single point with band energies, 4 runs (10 atoms, 4×4×4 k-mesh): from 11 s to 18 s (both of those: bands at 320 k-points) on 16 vCPUs (Intel Xeon), summing to 59 s.", "BoltzTraP2, band interpolation and Boltzmann transport (10 atoms, 6 bands, 494 irreducible k-points): 5 s on 4 vCPUs (AMD EPYC).", "Together these used 17 vCPU-minutes."]}}